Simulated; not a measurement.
{"title": "Cl₂ breaking the last Ge–Si back bond of (*Si)GeCl₃, on Si₀.₅Ge₀.₅(100)-(2×1), with one Cl on each dimer atom (after 2 Cl₂), at site 2", "sort": "cleavage of the last back bond", "process": "chemical etching, by neutral molecules or atoms in a vacuum, with no ions, light or solvent", "equation": "(*Si)GeCl₃ + Cl₂(g) → *SiCl + GeCl₄(g)", "notation": "A star marks an atom that is bound to the rest of the solid, a dot a dangling bond, and (g) one molecule or atom in the gas.", "surface": "Si₀.₅Ge₀.₅(100)-(2×1), with one Cl on each dimer atom. The surface had already been through (*Si)₂(*SiCl)GeCl + Cl₂(g) → (*Si)₂GeCl₂ + *SiCl₂. Then came (*Si)₂GeCl₂ + Cl₂(g) → (*Si)GeCl₃ + *SiCl. Each earlier step gave the lowest such product that a search found, whatever its barrier.", "molecules": ["Cl₂, chlorine"], "series": [{"series": "A molecule breaks one of a surface atom's bonds (the proton's relay: none; the surface: Si₀.₅Ge₀.₅(100)-(2×1), with one Cl on each dimer atom; the site: 2; the bond: to *Si (a back bond); the atom's end groups: Cl₃; the atom's bonds to the solid: 1; the earlier steps: 2 × Cl₂)", "what_changes": "the etchant", "here": "Cl₂"}, {"series": "A molecule breaks one of a surface atom's bonds (the etchant: Cl₂; the proton's relay: none; the atom's end groups: Cl₃; the atom's bonds to the solid: 1; the earlier steps: 2 × Cl₂; the kind of bond: one to the solid)", "what_changes": "the surface and its site", "here": "Si₀.₅Ge₀.₅(100)-(2×1), with one Cl on each dimer atom; site 2; (*Si)GeCl₃; bond to *Si (a back bond)"}, {"series": "A molecule breaks one of a surface atom's bonds (the etchant: Cl₂; the proton's relay: none; the surface: Si₀.₅Ge₀.₅(100)-(2×1), with one Cl on each dimer atom; the site: 2; the atom's end groups at first: Cl; the kind of bond: one to the solid; the earlier steps' gas: Cl₂)", "what_changes": "the number of earlier steps on that atom, and where an atom has unlike bonds the one that breaks", "here": "2, (*Si)GeCl₃, bond to *Si (a back bond)"}, {"series": "A molecule breaks one of a surface atom's bonds (the etchant: X₂; the proton's relay: none; the surface: Si₀.₅Ge₀.₅(100)-(2×1), with one X on each dimer atom; the site: atom 50, (*Si)GeX₃; the bond: to *Si (a back bond); the atom's end groups: X₃; the atom's bonds to the solid: 1; the earlier steps: 2 × X₂)", "what_changes": "the halogen X", "here": "Cl"}], "method": {"slab": "The slab was cut from the bulk crystal, with 7 atomic layers and an H-capped back. The lowest 2 layers and their H are held. For this record DFT relaxed all but the 32 held atoms of the slab's 84 (Ge₂₈Si₂₈H₁₆Cl₁₂), in a periodic cell of 11.07 by 11.07 Å at 90° (1.22 nm²) that is 25 Å high.", "dft": "Plane-wave PAW DFT, with a cutoff of 510 eV (around which the plane waves fade out), a 2×2 mesh of k-points shifted from Γ by 0.5 and 0.5 of a step, Gaussian smearing of 0.01 eV and a dipole correction. Each gas is one molecule in a box, at the same cutoff. Structures were converged on r²SCAN+rVV10's own forces, to 0.03 eV/Å unless a doubt says otherwise, by our optimiser, in which a learned potential only chooses the next point. Each energy is then a single point with a search for lower electronic states, magnetic ones included. The values in HSE06-D3(BJ), rev-vdW-DF2, RPBE and ωB97M-V are such single points on r²SCAN+rVV10's structures, and not those methods' own minima or saddles. RPBE has no dispersion term, so can put a state that dispersion binds, as it does a large adsorbed molecule, far too high.", "search": "Paths were searched with the potential PET-MAD (PET-MAD-S 1.6, learned from r²SCAN without spin), with D3(BJ) added. From 1 choice of reacting atoms it relaxed 80 poses with the bonds half made, tried to climb from 13 of them to saddles, and drove the bonds from 26 other starts, and found 0 paths. A path, or another reaction altogether, may exist. Beside those counts, a second search from 33 new starts, with another learned potential, offered DFT no further path. Paths that begin after some other reaction were refused. The lowest product was also sought by a second search, from new starts. A further try sought open lines along which to lead the etchant to the bond, but none looked promising in PET-MAD, so DFT followed none.", "zero_point_terms": "They are harmonic, from the vibrations of 10 atoms at and around the reacting bonds, with all the others held.", "warnings": "The optimiser's points go through the program's interface for dynamics, which can warn of a trajectory's energy whenever the search jumps to an unrelated structure. A real change of electronic state at a given structure shows against its single point, and is then listed as a doubt."}, "known_errors": ["Where 17 saddles from the same search were set against experiments, mostly for small molecules on silicon and metals, r²SCAN+rVV10's energy from the gas was off by 0.38 eV on average (70% of their mean size), and too low in 16. Against seven measured activation energies of eliminations from silanes, halodisilanes and germanes in the gas, r²SCAN+rVV10 with zero-point terms was off by 0.18 eV on average (8%), and missed our mark on the changes between like reactions (0.28 eV off, or about 100% of their mean size). On those molecules ωB97M-V (7%) and CCSD(T) (5%) met our marks. The highest step of one atom's removal didn't predict the measured activation energies of eight whole etches of Si and SiO₂, and missed our mark. Three of those, all by halogens or their atoms, had a stage for which no path to a stable product was found, and the other five were off by 0.8 eV on average (about 80%).", "In a random 44 steps with a whole barrier, a harder search from another seed moved that by a mean 0.04 eV (3%), and lowered no highest saddle by over 0.05 eV, but in two it found only a barrier 0.3 or 0.5 eV (5 or 48%) higher. Of eight with a partial or stray path, it lowered one by 1.05 eV (75% of those barriers' mean). Of 11 with no barrier, it gave a saddle in one. ", "Energies are electronic ones, extrapolated to no smearing, with no zero-point, thermal or entropy terms and no spin–orbit coupling. They hold for this slab and coverage, and the slab's size wasn't varied for this case.", "A surface that earlier steps prepared may not be in its lowest form. ", "The earlier steps leave the group in a pit, where its neighbours' new atoms can press on it, and its leaving relieves that strain. "], "doubts": ["In this step both of the molecule's halves form new bonds. A step in which one atom is taken and the rest escapes as a radical wasn't searched, and may be easier.", "The alloy is one random arrangement, with each layer half Ge and every dimer Si–Ge, whereas Ge gathers at a real face.", "Some of these results are doubtful; see the notes after them."], "reacting_bonds": {"mechanism_searched": "The reacting Ge atom gains Cl, and the Si atom from which it parts gains Cl.", "where_the_product's_search_began": "directly", "bonds_to_form": ["Ge50–Cl85", "Si47–Cl86"], "bonds_to_break": ["Cl85–Cl86", "Ge50–Si47"]}, "outcome": "No path for this step was found, so the barrier is unknown. The search ended thus: “The search with the potential found no path.” The product is the lowest that a separate search with the potential found, relaxed by DFT.", "values": [{"quantity": "barrier", "definition": "No path was found.", "eV": null}, {"quantity": "reaction energy", "definition": "The energy of the products apart less that of the reactants apart. It's negative where the step releases energy.", "eV": {"r²SCAN+rVV10": -3.62, "HSE06-D3(BJ)": -3.41, "rev-vdW-DF2": -3.29, "RPBE": -4.44, "ωB97M-V": -3.49}, "agreement": "The slab's 4 methods with dispersion agree on the sign, and span 0.33 eV, or 9% of r²SCAN+rVV10's value. RPBE, without dispersion, has the same sign as r²SCAN+rVV10.", "zero_point_term_to_add_eV": {"r²SCAN+rVV10": 0.02}}], "states": {"about": "All of these are r²SCAN+rVV10's, unless a key names another method. An atom's number is its place in the cell, and a bonded neighbour is any atom within about 1.3 times the sum of the covalent radii, which at a saddle can be a mere contact. Bader's charges are left out where their basins were doubtful, and on a slab with covalent bonds between like atoms, where their signs can mislead. Löwdin's are on another scale, and are too positive by the electrons that their orbitals miss, as their mean shows. A slab's gap and edges are those of the whole thin slab at its k-points, surface states and underside included, so they aren't the material's own. Those points omit Γ, so they can overstate even the slab's gap, and serve only to compare states. Where a molecule has no bound empty level, its LUMO is a state of its box. The dipole is the whole cell's, and is positive where its positive end is on top.", "in_order": [{"state": "the surface before the step", "is": "a minimum", "lengths_Å": {"Ge50–Si47": 2.52}, "bonded_neighbours_Å": {"Si47": "Si55 2.37, Ge38 2.46, Ge39 2.48, Ge50 2.52", "Ge50": "Cl83 2.17, Cl81 2.17, Cl74 2.17, Si47 2.52"}, "loewdin_charges_e": {"Si47": 0.11, "Ge50": 0.7, "mean of all atoms": 0.04}, "gap_eV": {"r²SCAN+rVV10": 1.56, "HSE06-D3(BJ)": 1.98}, "band_edges_from_the_vacuum_eV": {"r²SCAN+rVV10": {"highest_filled": -6.51, "lowest_empty": -4.95}, "HSE06-D3(BJ)": {"highest_filled": -6.79, "lowest_empty": -4.81}}, "dipole_e_Å": -1.03}, {"state": "the arriving gas", "is": "a molecule of Cl₂", "lengths_Å": {"Cl85–Cl86": 1.99}, "bonded_neighbours_Å": {"Cl85": "Cl86 1.99", "Cl86": "Cl85 1.99"}, "loewdin_charges_e": {"Cl85": 0.05, "Cl86": 0.05, "mean of all atoms": 0.05}, "homo_lumo_gap_eV": {"r²SCAN+rVV10": 3.47, "HSE06-D3(BJ)": 4.75}}, {"state": "the surface after the step", "is": "a minimum", "lengths_Å": {"Si47–Cl86": 2.1}, "bonded_neighbours_Å": {"Si47": "Cl86 2.10, Si55 2.34, Ge39 2.39, Ge38 2.49", "Cl86": "Si47 2.10"}, "loewdin_charges_e": {"Si47": 0.39, "Cl86": -0.19, "mean of all atoms": 0.04}, "gap_eV": {"r²SCAN+rVV10": 1.53, "HSE06-D3(BJ)": 1.95}, "band_edges_from_the_vacuum_eV": {"r²SCAN+rVV10": {"highest_filled": -6.28, "lowest_empty": -4.76}, "HSE06-D3(BJ)": {"highest_filled": -6.58, "lowest_empty": -4.62}}, "dipole_e_Å": -0.88}, {"state": "the leaving gas", "is": "a molecule of GeCl₄", "lengths_Å": {"Ge50–Cl85": 2.11}, "bonded_neighbours_Å": {"Ge50": "Cl85 2.11, Cl74 2.11, Cl81 2.11, Cl83 2.12", "Cl85": "Ge50 2.11"}, "loewdin_charges_e": {"Ge50": 1.06, "Cl85": -0.19, "mean of all atoms": 0.06}, "homo_lumo_gap_eV": {"r²SCAN+rVV10": 5.29, "HSE06-D3(BJ)": 6.33}}]}, "structures": {"about": "Positions in Å of the reacting groups and the atoms that hold them, with the vacuum along +z. The minima and saddles are r²SCAN+rVV10's. The slab is periodic in its plane, so two bonded atoms may be printed a cell apart.", "the surface before the step": "Ge38 10.99 8.35 12.59; Ge39 8.41 11.01 12.77; Si47 9.90 9.76 14.29; Ge50 9.25 9.28 16.68; Si55 11.88 10.73 15.16; Cl74 8.78 11.38 16.96; Cl81 11.07 8.70 17.72; Cl83 7.81 8.45 18.07", "the surface after the step": "Ge38 10.87 8.33 12.61; Ge39 8.41 11.15 12.53; Si47 9.82 10.02 14.10; Si55 11.80 10.70 15.13; Cl86 8.63 10.27 15.81"}, "notes_on_the_results": {"doubts": ["The layer is crowded, with a Cl of the reacting atom 3.06 Å from another atom's, and the energies include that strain or its relief."]}, "run_times": ["search for the lowest product with the learned potential PET-MAD and D3(BJ), 4 runs (82 to 86 atoms): 203 to 290 s each on 16 vCPUs (AMD EPYC, Intel Xeon).", "r²SCAN+rVV10 relaxation, with the learned potential PET-MAD choosing the steps, 16 runs (80 to 86 atoms): 36 to 494 s each on 16 vCPUs (AMD EPYC, Intel Xeon).", "r²SCAN+rVV10 single point, with a search for lower electronic states, 16 runs (80 to 86 atoms): 75 to 324 s each on 16 vCPUs (AMD EPYC, Intel Xeon).", "r²SCAN+rVV10 relaxation of a molecule in the DFT code, with the learned potential PET-MAD choosing the steps, 3 runs (2 to 5 atoms): 10 to 50 s each on 8 vCPUs (AMD EPYC, Intel Xeon).", "r²SCAN+rVV10 single point of a molecule in the DFT code, with a search for lower electronic states, 3 runs (2 to 5 atoms): 13 to 74 s each on 8 vCPUs (AMD EPYC, Intel Xeon).", "relaxations with the learned potential PET-MAD and D3(BJ) (84 atoms): 115 s on 8 vCPUs (Intel Xeon).", "search for the step's paths with the learned potential PET-MAD and D3(BJ), 2 runs (86 atoms): 4,252 to 5,774 s each on 16 vCPUs (AMD EPYC).", "starts for a second search with the learned potential PET-MAD and D3(BJ), 2 runs (86 atoms): 263 to 290 s each on 8 vCPUs (AMD EPYC).", "searches for saddles and their ends with a learned potential, and not DFT, 2 runs (86 atoms): 146 to 228 s each on one shared H100.", "first guesses at the step's saddles with the learned potential PET-MAD and D3(BJ) (86 atoms): 201 s on 16 vCPUs (Intel Xeon).", "relaxations with a learned potential, and not DFT (81 atoms): 13 s on one shared H100.", "checks of the proposed structures with the learned potential PET-MAD and D3(BJ) (86 atoms): 39 s on 8 vCPUs (AMD EPYC).", "rev-vdW-DF2 single point of a molecule in the DFT code, with a search for lower electronic states, 2 runs (2 to 5 atoms): 9 to 12 s each on 8 vCPUs (AMD EPYC).", "RPBE single point of a molecule in the DFT code, with a search for lower electronic states, 2 runs (2 to 5 atoms): 5 to 7 s each on 8 vCPUs (AMD EPYC).", "HSE06-D3(BJ) single point of a molecule in the DFT code, with a search for lower electronic states, 2 runs (2 to 5 atoms): 9 to 16 s each on 8 vCPUs (AMD EPYC).", "ωB97M-V single point of a molecule in the DFT code, with a search for lower electronic states, 2 runs (2 to 5 atoms): 19 to 30 s each on 8 vCPUs (AMD EPYC).", "rev-vdW-DF2 single point, with a search for lower electronic states, 5 runs (81 to 86 atoms): 55 to 225 s each on 16 vCPUs (AMD EPYC, Intel Xeon).", "RPBE single point, with a search for lower electronic states, 5 runs (81 to 86 atoms): 43 to 272 s each on 16 vCPUs (AMD EPYC, Intel Xeon).", "HSE06-D3(BJ) single point, with a search for lower electronic states, 3 runs (81 to 84 atoms): 435 to 1,173 s each on 16 vCPUs (AMD EPYC, Intel Xeon).", "ωB97M-V single point, with a search for lower electronic states, 2 runs (81 to 84 atoms): 1,933 to 2,423 s each on 16 vCPUs (Intel Xeon).", "r²SCAN+rVV10 force constants by finite differences in the DFT code, 5 runs (81 to 86 atoms): 539 to 1,062 s each on 16 vCPUs (AMD EPYC, Intel Xeon).", "r²SCAN+rVV10 force constants by finite differences in the DFT code, 2 runs (2 to 5 atoms): 23 to 77 s each on 8 vCPUs (AMD EPYC).", "r²SCAN+rVV10 search for saddles and their ends in the DFT code, with the learned potential PET-MAD choosing the steps (86 atoms): 1,712 s on 16 vCPUs (AMD EPYC).", "ωB97M-V single point, with a search for lower electronic states, 3 runs (84 to 86 atoms): 52 to 54 s each on one H100.", "HSE06-D3(BJ) single point, with a search for lower electronic states, 2 runs (86 atoms): 24 s each on one H100.", "search for open lines to the bond with the learned potential PET-MAD and D3(BJ) (86 atoms): 546 s on 16 vCPUs (AMD EPYC)."]}